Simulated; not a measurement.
{"formula": "CuNiTeO6", "space_group": "P4_2nm", "property": "orbital make-up of the electronic states", "method": {"name": "r²SCAN+U (U = 3 eV on Cu and 2.4 eV on Ni), with Löwdin's projections of the states", "program": "our DFT code", "known_error": "In our tests on eleven compounds of Cr to Ni, VASP's U, which acts on other orbitals than our DFT code's, gave the d states 1 to 9 points more of the valence edge, in one made the lowest empty state another band's, and moved the d states' centre up by up to 0.4 eV and the anion's p down by up to 0.6 in the five where those were compared, while another choice of orbitals often changes a share by 10 to 60% of itself."}, "notes": ["Our DFT code projects the states on free atoms' orbitals, made orthogonal by Löwdin's method, and our own script averages over energy, so counts and shares are approximate.", "A shell's centre is the mean energy of the middle 80% of its filled states, over all its element's atoms, and its marks are the means around their 10% and 90% points. Its count includes its share of the bonds, so a formally empty shell has one too.", "What a shell has below the lowest energy that is counted, as in the 2s bands of N, O and F, is left out, so its count can be short.", "Energies are from the Fermi level, and states are counted down to −12 eV, or −17 for Te 5s. A shell may have gaps between its marks, so its centre is a mean and needn't be a level. Weight in a distant band can pull a mark far out, and the centre too.", "The U lowers the filled states of the shell that it acts on and raises the empty ones, so these figures depend on its size.", "Densities of states are of both spins, and are converged to about 5%, except beside narrow peaks and in dips. Those at the Fermi level are averaged over about 0.1 eV, so beside a steep edge they take in its tail.", "The rest of the states lies in shells that aren't named, such as most elements' outer s, or in no orbital, as between the atoms. Most metals' empty p shells aren't projected on, so their neighbours' counts and shares take in part of that weight.", "These states are calculated without spin–orbit coupling, which would split Te 5p.", "The remaining notes are on the crystal's structure and ground state.", "r²SCAN+U can choose the wrong magnetic order, or give one to a crystal that really has none."], "caution": "The crystal's structure or ground state is in some doubt; see the notes after the results.", "values": {"filled_shells": {"Cu 3d": {"electrons_per_atom": 8.9, "centre_eV": -4.85, "lower_mark_eV": -6.9, "upper_mark_eV": -2.3}, "Ni 3d": {"electrons_per_atom": 8.0, "centre_eV": -3.52, "lower_mark_eV": -5.7, "upper_mark_eV": -1.2}, "Te 5s": {"electrons_per_atom": 0.7, "centre_eV": -10.18, "lower_mark_eV": -10.6, "upper_mark_eV": -6.6}, "Te 5p": {"electrons_per_atom": 1.2, "centre_eV": -5.97, "lower_mark_eV": -7.4, "upper_mark_eV": -2.9}, "O 2p": {"electrons_per_atom": 5.0, "centre_eV": -3.22, "lower_mark_eV": -6.8, "upper_mark_eV": -0.8}}, "states_at_the_fermi_level_per_eV_per_atom": 0.069, "mean_states_per_eV_per_atom_in_ranges_from_the_fermi_level": {"−1.5 to 0 eV": 0.78, "−0.3 to 0 eV": 0.17, "0 to 0.3 eV": 0.2, "0 to 1.5 eV": 0.18}, "shares_at_the_fermi_level_percent": {"O 2p": 57, "Ni 3d": 25, "Cu 3d": 12, "Te 5p": 1, "the rest": 5}, "states_at_the_fermi_level_per_eV_per_atom_of_its_element": {"Cu 3d": 0.073, "Ni 3d": 0.15, "Te 5s": 0.002, "Te 5p": 0.007, "O 2p": 0.059}}, "structure": {"cell": {"a": 4.531, "c": 8.925}, "sites": [["Cu", "2a", 0, 0, 0], ["Ni", "2a", 0, 0, 0.3333], ["Te", "2a", 0, 0, 0.6682], ["O", "4c", 0.1946, 0.1946, 0.8312], ["O", "4c", 0.1905, 0.1905, 0.4994], ["O", "4c", 0.1952, 0.1952, 0.1696]], "relaxed_in": "r²SCAN+U (U = 3 eV on Cu and 2.4 eV on Ni)", "starting_structure": "a calculated one from the Alexandria database"}, "ground_state": {"method": "r²SCAN+U", "program": "our DFT code", "energy_above_hull_meV_per_atom": 102, "magnetic_order": "ferrimagnetic"}, "notes_on_the_results": {"notes": ["Within 1.5 eV of the Fermi level the density of states, per eV and atom and averaged over about 0.1 eV, is highest (1.27) at −1.15 eV. It stays above half of that from −1.63 to −0.48 eV, which reaches beyond those 1.5 eV. Within 1.5 eV of the Fermi level it is lowest (0.018) at +0.60 eV.", "The remaining notes are on the crystal's structure and ground state.", "The electrons with a U may settle in several states, and this is the lowest that a search found in this cell.", "The crystal comes out as a metal with its U, which suits insulators: a U favours moments, and an order of charges or orbitals that would open a gap can be missed."]}, "run_times": {"this_property": ["Our DFT code, r²SCAN+U single point with density of states (18 atoms, 256 k-points, 1,800-point k-mesh for the density of states, spin-polarised): 2.0 min on 16 vCPUs (AMD EPYC)."]}}